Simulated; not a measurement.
{"formula": "RuPt3", "space_group": "P4/mmm", "property": "optical response and colour of a metal", "method": {"name": "r²SCAN", "program": "dft", "known_error": "In our tests on 21 metals, its reflectance near 633 nm missed the measured one by 4 percentage points in the median, but by 19 to 28 in copper, TiN and AuAl₂, and in an earlier test by 38 in VN."}, "notes": ["The spectrum is that of independent particles, without local fields or spin–orbit coupling. The free electrons' damping isn't calculated, but taken as 0.1 eV. The transitions between bands are smeared by 0.1 eV, and their lifetimes, which would smooth peaks and dips, are left out.", "A reflectance is a flat surface's at normal incidence, and the colour is that of its mirror reflection in daylight. They and ε are means over polarisations. The film is free-standing and has that mean ε, and the sunlight is AM1.5G. The sphere is far smaller than the wavelength, and a value for a range is a mean over photon energy.", "The lowest plasmon is taken as the first energy at which ε₁ rises through zero with an ε₂ under 2, or under 5 if that zero is sharp."], "structure": {"cell": {"a": 2.749, "c": 7.849}, "sites": [["Ru", "1a", 0, 0, 0], ["Pt", "1b", 0, 0, 0.5], ["Pt", "2h", 0.5, 0.5, 0.2374]], "relaxed_in": "r²SCAN", "starting_structure": "a calculated one from the Alexandria database"}, "values": {"unscreened_plasma_energy_of_free_electrons_eV": 7.0, "least_unscreened_plasma_energy_over_polarisations_eV": 5.99, "polarisation_of_plasmon_and_onset": "across c", "lowest_plasmon_eV": null, "interband_onset_eV": null, "reflectance_percent": {"450 nm": 73, "550 nm": 75, "633 nm": 78, "650 nm": 79}, "permittivity_at_633_nm": {"ε1": -27, "ε2": 27}, "interband_ε2": {"0.5 eV": 204, "0.75 eV": 129, "1 eV": 96, "1.25 eV": 56, "1.5 eV": 38, "2 eV": 25, "3 eV": 15, "5 eV": 4.7}, "plasmonic_quality_−ε1/ε2_at_633_nm": 0.99, "colour_CIELAB": {"L*": 90, "a*": 1, "b*": 2, "C*": 2}, "sunlight_absorbed_by_an_opaque_piece_percent": 20, "daylight_through_a_10_nm_film_percent": 13, "width_of_hyperbolic_range_eV": 0.0, "absorption_of_a_small_sphere_in_water_um2_per_um3": {"400 to 700 nm": 8.5, "700 to 1350 nm": 1.6}, "mean_interband_ε2_from_800_to_2500_nm": 96}, "ground_state": {"method": "r²SCAN", "program": "dft", "energy_above_hull_meV_per_atom": 3, "magnetic_order": "none"}, "notes_on_the_results": {"notes": ["The free electrons' plasma energy is 7.00 eV (7.4 across c and 6.0 along c). The plasmon is given for light polarised across c, where the crystal conducts best. That polarisation's ε₁ first rises through zero at 7.09 eV, but with an ε₂ of 3.7 that is too damped to count as a plasmon. With such a loss a zero counts only if its width is under a fifth of its energy, and this one's width is 6.50 eV. That polarisation has no plasmon up to 24 eV.", "For light polarised across c, the ε₂ of the transitions between bands is already over 1 at 0.3 eV, the lowest energy that is looked at, so no onset is given.", "At 633 nm, depending on the polarisation, it reflects 77% across c and 80% along c, a contrast of 3 points.", "The absorption of a small sphere of it in water has no strong, clear peak between 0.5 and 5 eV, but rises to 102 μm² per μm³ by 5 eV. The sphere's plasmon needs ε₁ near −3.5 and a small ε₂.", "From 7.70 eV to 7.96 eV, ε₁ is negative for one polarisation and positive for another, and that is the widest of several such stretches. But to count as hyperbolic it has to be larger in size than ε₂ in both, and no such range is 0.05 eV wide. Within that stretch it comes nearest at 7.84 eV, where ε is −0.05 + 4.0i across c and 0.19 + 3.5i along c."]}, "run_times": {"this_property": ["r²SCAN single point with independent-particle optics (4 atoms, 968 k-points, 484-point k-mesh for the optics, 76 bands, k·p interpolation between the k-points): 62 s on 4 vCPUs (AMD EPYC)."]}}